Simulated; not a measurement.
{"formula": "Y3Cu4Au2", "space_group": "C2/m", "property": "electric field gradients and quadrupole couplings", "method": {"name": "r²SCAN", "program": "dft", "known_error": "These runs use's own PAW data, which differ from the ground state's."}, "notes": ["The gradients are for atoms at rest. Vzz is the tensor's principal value of largest size. A coupling is the size of eQVzz/h, for the isotope's tabulated quadrupole moment Q (Stone, IAEA, INDC(NDS)-0833, 2021). A site's number counts its element's sites in the structure's order.", "Spin–orbit coupling is left out, which can move the gradients at and beside Au. In our tests it moved some heavy elements' by next to nothing, and Bi's in Bi₂Se₃ by over half."], "values": {"sites": {"Y1": {"Vzz_1e21_V_per_m2": -2.97, "asymmetry": 0.04}, "Y2": {"Vzz_1e21_V_per_m2": -2.58, "asymmetry": 0.12}, "Cu1": {"Vzz_1e21_V_per_m2": 6.62, "asymmetry": 0.21, "isotope": "63Cu", "quadrupole_coupling_size_MHz": 35.2, "highest_NQR_line_MHz": 17.7}, "Cu2": {"Vzz_1e21_V_per_m2": 6.68, "asymmetry": 0.07, "isotope": "63Cu", "quadrupole_coupling_size_MHz": 35.5, "highest_NQR_line_MHz": 17.8}, "Au": {"Vzz_1e21_V_per_m2": 31.1, "asymmetry": 0.2, "Vzz_axis": "at 90° to its shortest bond (to Cu)", "isotope": "197Au", "quadrupole_coupling_size_MHz": 412, "highest_NQR_line_MHz": 207}}}, "structure": {"cell": {"a": 10.425, "b": 4.312, "c": 8.358, "beta": 111.83}, "sites": [["Y", "2a", 0, 0, 0], ["Y", "4i", 0.3373, 0, 0.3288], ["Cu", "4i", 0.0561, 0, 0.3989], ["Cu", "4i", 0.2722, 0, 0.9508], ["Au", "4i", 0.3826, 0, 0.7214]], "relaxed_in": "r²SCAN", "starting_structure": "a calculated one from the Alexandria database"}, "ground_state": {"method": "r²SCAN", "program": "dft", "energy_above_hull_meV_per_atom": 58, "magnetic_order": "none"}, "notes_on_the_results": {"notes": ["By Löwdin's projections in the DFT code, Au's d orbitals hold 9.63 electrons, and dxy + dx²−y² − (dxz + dyz)/2 − dz² is −0.02, with z along the axis of Vzz. These counts move charge from anions to cations, so they compare only between sites with like neighbours, and to about 0.03 electron. A positive imbalance makes Vzz more positive, but uneven p orbitals, which aren't counted, often outweigh it.", "The gradient at Au is less sure than the known error says. Those of linear gold(I) were 11 to 38% too small, and those of square-planar gold(III) up to 1.9 mm/s off, most of all where the measured one is near zero.", "At Y1, Y2, Cu1 and Cu2, a coarser mesh of k-points may change the gradient by up to a quarter, or by 0.04 × 10²¹ V/m² where it is small."]}, "run_times": {"this_property": ["r²SCAN single point with electric field gradients (9 atoms, 2,304 k-points): 58 s on 16 vCPUs (Intel Xeon).", "r²SCAN single point with electric field gradients on a coarser k-mesh as a check (9 atoms, 1,152 k-points): 81 s on 4 vCPUs (Intel Xeon).", "r²SCAN single point (9 atoms, 576 k-points): 22 s on 16 vCPUs (AMD EPYC).", "Together these used 27 vCPU-minutes."]}}